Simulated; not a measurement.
{"formula": "ScPd7Ge2", "space_group": "I4/mmm", "property": "relaxed structure and formation energy", "method": {"name": "r²SCAN", "program": "dft", "known_error": "On alloys and other crystals with few anions or none in our tests, it missed measured formation enthalpies by 0.05 eV per atom and volumes by 1.5% on average. Its competing phases and elements may have used any of our builds. Put on one zero, their energies agreed within 0.13 meV per atom in nine of ten, but about one magnetic run in fifty ended in another state."}, "notes": ["A learned potential took the relaxation's first steps, and DFT finished it. No distortion of lower symmetry was looked for, except any that an order of spins or orbitals brings, so the crystal may be unstable against one.", "The hull is built from a list of measured and predicted phases of these elements, in the same method. Most of those were relaxed by a learned potential and then loosely by DFT, which in a few left the potential's cell as it was.", "In our tests the cohesive energies of 22 transition metals missed by 0.4 eV per atom on average, and a compound carries its elements' errors in proportion.", "The states at the Fermi level are averaged over about 0.1 eV.", "A label such as Pd1 counts that element's sites, in the structure's order.", "The formation energy is relative to hcp Sc (ferromagnetic in r²SCAN, unlike the real metal; the moments lower that metal by about 40 meV per Sc atom), fcc Pd (ferromagnetic in r²SCAN, unlike the real metal; the moments lower that metal by about 10 meV per Pd atom) and diamond Ge.", "Our list of phases has no other structure of this formula, so none was compared."], "values": {"formation_energy_eV_per_atom": -0.652, "energy_above_hull_meV_per_atom": 32, "cohesive_energy_eV_per_atom": 4.7, "band_gap_eV": 0.0, "states_at_fermi_level_per_eV_per_atom": 0.3, "unenhanced_sommerfeld_coefficient_mJ_per_K2_per_mol_of_atoms": 0.7, "density_g_per_cm3": 9.64, "volume_Å3_per_atom": 16.1, "magnetic_order": "none", "dimensions_of_bonding": 3, "is_polar": false, "nearest_neighbours_Å": {"Pd–Ge": 2.48, "Pd–Pd": 2.83, "Sc–Pd": 2.83}, "neighbours": {"Sc": "12 Pd (8 at 2.83 and 4 at 2.84 Å) [cuboctahedron]", "Pd1": "8 Pd at 2.83 Å and 4 Sc at 2.84 Å [cuboctahedron]", "Pd2": "4 Ge at 2.53 Å and 6 Pd (4 at 2.84 and 2 at 3.00 Å)", "Pd3": "2 Ge at 2.48 Å (108° apart), 2 Sc at 2.83 Å and 7 Pd (2 at 2.83, 4 at 2.84 and 1 at 3.00 Å)", "Ge": "8 Pd (4 at 2.48 and 4 at 2.53 Å) [cube]"}, "lowest_mixture_of_other_formulas": [{"formula": "ScPd5Ge", "space_group": "P4/mmm", "share_of_atoms": 0.7, "formation_energy_eV_per_atom": -0.754, "structure_is_from": "Alexandria"}, {"formula": "Pd2Ge", "space_group": "P-62m", "share_of_atoms": 0.3, "formation_energy_eV_per_atom": -0.522, "structure_is_from": "the Materials Project"}], "energy_above_that_mixture_meV_per_atom": 32}, "structure": {"cell": {"a": 4.011, "c": 20.015}, "sites": [["Sc", "2a", 0, 0, 0], ["Pd", "2b", 0, 0, 0.5], ["Pd", "4d", 0, 0.5, 0.25], ["Pd", "8g", 0, 0.5, 0.1001], ["Ge", "4e", 0, 0, 0.3272]], "relaxed_in": "r²SCAN", "before_relaxation": {"source": "a calculated one from the Alexandria database", "space_group": "I4/mmm", "cell": {"a": 4.051, "c": 20.161}, "sites": [["Sc", "2a", 0, 0, 0], ["Pd", "2b", 0, 0, 0.5], ["Pd", "4d", 0, 0.5, 0.25], ["Pd", "8g", 0, 0.5, 0.1], ["Ge", "4e", 0, 0, 0.3271]]}}, "notes_on_the_results": {"notes": ["The relaxed crystal is itself among the listed phases, one from Alexandria.", "No lower state came from starting with parallel spins."]}, "run_times": {"relaxation_and_ground_state": ["The learned potential PET-MAD, first guess at the structure, which DFT may not use (10 atoms): 15 s on 4 vCPUs (AMD EPYC).", "r²SCAN single point, 5 runs (10 atoms): from 10 s (64 k-points, spin-polarised) to 21 s (576 k-points) on 4 vCPUs (AMD EPYC), summing to 73 s.", "r²SCAN relaxation, 2 runs (10 atoms): 10 s (256 k-points, 6 steps) and 13 s (576 k-points, 4 steps) on 16 vCPUs (AMD EPYC).", "r²SCAN single point with band energies (10 atoms, 288 k-points, bands at 157 k-points): 12 s on 16 vCPUs (AMD EPYC).", "Together these used 15 vCPU-minutes."]}}